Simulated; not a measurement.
{"formula": "Cs3Bi", "space_group": "Fm-3m", "property": "Seebeck coefficient against doping and temperature", "of": {"carriers": "electrons"}, "method": {"name": "Boltzmann equation at a constant relaxation time, on r²SCAN's bands with spin–orbit coupling and without rVV10", "program": "The DFT code and BoltzTraP2 26.3.1", "known_error": "In our tests on 18 doped crystals with gaps under 1 eV in r²SCAN, it missed 76 measured coefficients by 24 μV/K in the median, and nine in ten by under 100."}, "notes": ["BoltzTraP2 interpolated the bands from 59 k-points that symmetry leaves distinct, and misses further points near the edges by about 1 meV.", "Each mass is that of one parabolic band with as many electrons and the same conductivity or Seebeck coefficient. Those are of the electrons alone, and count the undoped crystal's own among them.", "While one sign of carrier conducts, the coefficient depends on how the relaxation time changes with energy, and not on its length. The second set of values has scattering in proportion to the density of states, which in doped crystals missed measurements by more, nearly always falling short, and sometimes had the wrong sign.", "Doping only moves the Fermi level in the static crystal's bands, which is crude at 10²¹ per cm³. Phonon drag and polarons are left out, and whether the crystal can be so doped or so heated isn't calculated.", "The remaining notes are on the crystal's structure and ground state.", "Without spin–orbit coupling, the gap in r²SCAN+rVV10 of a compound of Pb, Bi or Po can be far wider than the real one, as it is in PbTe and Bi₂Te₃.", "With spin–orbit coupling a gap in r²SCAN+rVV10 is usually too narrow, so it needn't be nearer the real one than the gap without."], "caution": "Some of these results are doubtful; see the notes after them.", "structure": {"cell": {"a": 9.218}, "sites": [["Cs", "4a", 0, 0, 0], ["Cs", "8c", 0.25, 0.25, 0.25], ["Bi", "4b", 0.5, 0.5, 0.5]], "relaxed_in": "r²SCAN+rVV10", "starting_structure": "a calculated one from the Materials Project"}, "values": {"net_doping_per_cm3": [1e+18, 1e+19, 1e+20, 1e+21], "seebeck_coefficient_microvolt_per_K": {"300 K": [-261, -99, -39, null], "600 K": [-354, -176, -95, null], "900 K": [-291, -253, -158, null]}, "seebeck_coefficient_with_scattering_by_density_of_states_microvolt_per_K": {"300 K": [-208, -58, 23, null], "600 K": [-292, -113, 13, null], "900 K": [-290, -159, -13, null]}, "conductivity_over_relaxation_time_1e18_per_ohm_m_s": {"300 K": [0.16, 1.5, 9.4, null], "600 K": [0.15, 1.3, 9.0, null], "900 K": [0.25, 1.2, 8.5, null]}, "undoped_seebeck_coefficient_microvolt_per_K": {"600 K": -309, "900 K": -236}, "undoped_seebeck_coefficient_with_scattering_by_density_of_states_microvolt_per_K": {"600 K": -489, "900 K": -317}, "undoped_conductivity_over_relaxation_time_1e18_per_ohm_m_s": {"600 K": 0.016, "900 K": 0.2}, "undoped_carriers_of_each_sign_per_cm3": {"600 K": 9e+16, "900 K": 1.3e+18}, "fermi_level_above_the_conduction_band_bottom_eV": {"300 K": [-0.01, 0.09, 0.35, null], "600 K": [-0.08, 0.06, 0.31, null], "900 K": [-0.13, 0.01, 0.27, null]}, "conductivity_mass_in_electron_masses": {"300 K": [0.17, 0.19, 0.3, null], "600 K": [0.2, 0.21, 0.31, null], "900 K": [0.23, 0.24, 0.33, null]}, "seebeck_mass_in_electron_masses": {"300 K": [0.16, 0.17, 0.28, null], "600 K": [0.17, 0.18, 0.37, null], "900 K": [0.22, 0.24, 0.47, null]}, "highest_power_factor_over_relaxation_time_1e10_W_per_m_K2_s": {"300 K": 8.7, "600 K": 31, "900 K": 63}, "doping_at_that_power_factor_per_cm3": {"300 K": 4e+20, "600 K": 4e+20, "900 K": 6e+20}, "seebeck_coefficient_at_that_power_factor_microvolt_per_K": {"300 K": -58, "600 K": -102, "900 K": -131}, "with_a_coefficient_of_at_least_100_microvolt_per_K": {"highest_power_factor_over_relaxation_time_1e10_W_per_m_K2_s": {"300 K": 1.5}, "doping_at_that_power_factor_per_cm3": {"300 K": 5e+18}, "seebeck_coefficient_at_that_power_factor_microvolt_per_K": {"300 K": -135}}, "gap_of_these_bands_eV": 0.6}, "ground_state": {"method": "r²SCAN+rVV10", "program": "dft", "energy_above_hull_meV_per_atom": 0, "magnetic_order": "none"}, "notes_on_the_results": {"notes": ["The undoped crystal's own electrons and holes change the coefficient by 10 μV/K or more up to 10¹⁸ per cm³ at 900 K, and the second set's often at heavier doping and lower temperature too. Those values hang on the gap, and on giving electrons and holes the same relaxation time. r²SCAN usually makes a gap too narrow. HSE06 gives these bands a gap of 0.54 eV.", "The bands have a gap of 0.60 eV, against a gap of 0.96 eV without spin–orbit coupling.", "Within 0.3 eV of their bottom, the conduction bands have minima at Γ (one valley).", "The undoped values hang on the gap, and the coefficient above all on the assumption that electrons and holes have the same relaxation time. At 600 K they hold only for a perfect crystal, since a real one's defects can outnumber so few carriers. At 300 K the gap is too wide for the sums to give them.", "A null Seebeck coefficient at one doping is where the Fermi level would lie over 0.5 eV beyond the gap, which wasn't calculated.", "The highest power factor is sought among the dopings of 10¹⁷ to 10²¹ per cm³ that give the coefficient the carriers' own sign, and leave the Fermi level within 0.5 eV of the gap. At 300, 600 and 900 K it is still rising at one of those limits. At 300 K its coefficient is under 100 μV/K in size, so the carriers' own conduction of heat would leave a poor thermoelectric.", "The remaining notes are on the crystal's structure and ground state.", "Learned potentials relaxed some other structures of this formula and put them higher, and DFT didn't calculate them, so one may still be lower."]}, "run_times": {"this_property": ["r²SCAN single point, 2 runs (4 atoms): 3 s (6×6×6 k-mesh) and 9 s (4×4×4 k-mesh) on 4 vCPUs.", "r²SCAN single point with band energies, 2 runs (4 atoms, 5×5×5 k-mesh): 4 s (bands at 5 k-points) and 5 s (bands at 29 k-points) on 4 vCPUs (Intel Xeon 6975P-C).", "r²SCAN+SOC single point with band energies, 3 runs (4 atoms, 5×5×5 k-mesh): from 8 s (bands at 2 k-points) to 16 s (bands at 16 k-points) on 4 vCPUs (Intel Xeon), summing to 37 s.", "r²SCAN+SOC single point with band energies (4 atoms, 5×5×5 k-mesh, bands at 60 k-points): 15 s on 16 vCPUs (Intel Xeon).", "BoltzTraP2, band interpolation and Boltzmann transport (4 atoms, 5 bands, 59 irreducible k-points): 4 s on 4 vCPUs (AMD EPYC).", "BoltzTraP2, band interpolation and search for valleys (4 atoms, 5 bands, 59 irreducible k-points): 9 s on 4 vCPUs (AMD EPYC).", "Together these used 8.7 vCPU-minutes."]}}